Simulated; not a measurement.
{"formula": "Cu2FeInS4", "space_group": "I-42m", "property": "Bader charges", "method": {"name": "r²SCAN, with Bader's analysis of the density", "program": "our DFT code", "known_error": "In our tests on over 100 crystals, our DFT code's and VASP's mean charges of an element differed by 0.01 e in the median, and by about 0.3 e at most, in perchlorates, where our DFT code's match a calculation with all the electrons."}, "notes": ["A Bader charge is not an oxidation state: in a salt it's usually smaller, and in an alloy it also counts how the atoms share the space.", "Our own script averages the atoms' charges, and gives any maximum of the density on a bond between two like atoms of a non-metal or metalloid to those atoms.", "The remaining notes are on the crystal's structure and ground state.", "r²SCAN can choose the wrong magnetic order, or give one to a crystal that really has none."], "caution": "The crystal's structure or ground state is in some doubt; see the notes after the results.", "structure": {"cell": {"a": 5.418, "c": 10.717}, "sites": [["Cu", "4d", 0, 0.5, 0.25], ["Fe", "2a", 0, 0, 0], ["In", "2b", 0, 0, 0.5], ["S", "8i", 0.234, 0.234, 0.1324]], "relaxed_in": "r²SCAN", "starting_structure": "a calculated one from the Alexandria database"}, "values": {"mean_charges_e": {"Cu": 0.57, "Fe": 1.19, "In": 1.33, "S": -0.91}, "mean_basin_volumes_Å3": {"Cu": 13.7, "Fe": 12.4, "In": 18.3, "S": 24.8}}, "ground_state": {"method": "r²SCAN", "program": "our DFT code", "energy_above_hull_meV_per_atom": 21, "magnetic_order": "antiferromagnetic"}, "notes_on_the_results": {"notes": ["The remaining notes are on the crystal's structure and ground state.", "A non-collinear magnetic order, of which none was calculated, is likely to be lower.", "Without a U, the gap in r²SCAN of a compound with moments on an open d shell can be several times too narrow."]}, "run_times": {"this_property": ["Our DFT code, r²SCAN single point with Bader charges (16 atoms, 300 k-points, spin-polarised): 2.5 min on 16 vCPUs (AMD EPYC)."]}}